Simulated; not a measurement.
{"formula": "Rh2GeAs", "space_group": "P2_1/m", "property": "relaxed structure and formation energy", "method": {"name": "r²SCAN", "program": "dft", "known_error": "On compounds other than oxides and halides in our tests, it missed measured formation enthalpies by 0.06 eV per atom and volumes by 1.6% on average. Its competing phases and elements may have used any of our builds. Put on one zero, their energies agreed within 0.13 meV per atom in nine of ten, but about one magnetic run in fifty ended in another state."}, "notes": ["A learned potential took the relaxation's first steps, and DFT finished it. No distortion of lower symmetry was looked for, except any that an order of spins or orbitals brings, so the crystal may be unstable against one.", "The hull is built from a list of measured and predicted phases of these elements, in the same method. Most of those were relaxed by a learned potential and then loosely by DFT, which in a few left the potential's cell as it was.", "In our tests the cohesive energies of 22 transition metals missed by 0.4 eV per atom on average, and a compound carries its elements' errors in proportion.", "The states at the Fermi level are averaged over about 0.1 eV.", "A label such as Rh1 counts that element's sites, in the structure's order.", "The formation energy is relative to fcc Rh, diamond Ge and black As (not its usual form)."], "values": {"formation_energy_eV_per_atom": -0.59, "energy_above_hull_meV_per_atom": 9, "cohesive_energy_eV_per_atom": 5.0, "band_gap_eV": 0.0, "states_at_fermi_level_per_eV_per_atom": 0.17, "unenhanced_sommerfeld_coefficient_mJ_per_K2_per_mol_of_atoms": 0.4, "density_g_per_cm3": 9.56, "volume_Å3_per_atom": 15.34, "magnetic_order": "none", "dimensions_of_bonding": 3, "is_polar": false, "nearest_neighbours_Å": {"Rh–As": 2.43, "Rh–Ge": 2.45}, "neighbours": {"Rh1": "3 Ge (1 at 2.45 and 2 at 2.61 Å), 3 As (2 at 2.46 and 1 at 2.61 Å) and 4 Rh (1 at 2.83, 1 at 2.85 and 2 at 3.08 Å)", "Rh2": "3 As (1 at 2.43 and 2 at 2.56 Å), 3 Ge (2 at 2.49 and 1 at 2.57 Å) and 4 Rh (1 at 2.83, 1 at 2.85 and 2 at 3.04 Å)", "Ge": "6 Rh at 2.45 to 2.61 Å and 2 Ge at 2.91 Å", "As": "6 Rh at 2.43 to 2.61 Å"}, "lowest_mixture_of_other_formulas": [{"formula": "Rh4Ge3As", "space_group": "Pm", "share_of_atoms": 0.5, "formation_energy_eV_per_atom": -0.584, "structure_is_from": "OQMD"}, {"formula": "Rh4GeAs3", "space_group": "Pm", "share_of_atoms": 0.5, "formation_energy_eV_per_atom": -0.566, "structure_is_from": "OQMD"}], "energy_above_that_mixture_meV_per_atom": -15}, "structure": {"cell": {"a": 5.55, "b": 3.572, "c": 6.191, "beta": 90.26}, "sites": [["Rh", "2e", -0.0016, 0.25, 0.2972], ["Rh", "2e", 0.4997, 0.25, 0.1982], ["Ge", "2e", 0.6884, 0.25, 0.5786], ["As", "2e", 0.1954, 0.25, 0.9155]], "relaxed_in": "r²SCAN", "before_relaxation": {"source": "a calculated one from the Open Quantum Materials Database", "space_group": "P2_1/m", "cell": {"a": 5.601, "b": 3.592, "c": 6.253, "beta": 90.09}, "sites": [["Rh", "2e", 0.0009, 0.25, 0.2977], ["Rh", "2e", 0.5021, 0.25, 0.1967], ["Ge", "2e", 0.6881, 0.25, 0.5779], ["As", "2e", 0.1955, 0.25, 0.9151]]}}, "notes_on_the_results": {"notes": ["Through its 3 As, each Rh shares edges with 3 Rh, and corners with 9 Rh (Rh–As–Rh 69 to 133°). That count leaves out Ge.", "The crystal lies 9 meV per atom above another structure of this formula, one from OQMD in space group Pmc2_1. That structure has a formation energy of −0.599 eV per atom and 15.3 Å³ per atom, and is listed with 8 atoms in its primitive cell. On its own mesh of k-points, that structure's gap is zero in r²SCAN.", "No lower state came from starting with parallel spins."]}, "run_times": {"relaxation_and_ground_state": ["The learned potential PET-MAD, first guess at the structure, which DFT may not use (8 atoms): 13 s on 4 vCPUs (AMD EPYC).", "r²SCAN single point, 4 runs (8 atoms): from 14 s (80 k-points, spin-polarised) to 28 s (280 k-points, spin-polarised, light settings) on 4 vCPUs (Intel Xeon), summing to 84 s.", "r²SCAN single point (8 atoms, 672 k-points): 6 s on 16 vCPUs (AMD EPYC).", "r²SCAN relaxation (8 atoms, 288 k-points, 7 steps): 15 s on 16 vCPUs (Intel Xeon).", "r²SCAN single point with band energies (8 atoms, 360 k-points, bands at 491 k-points): 10 s on 16 vCPUs (Intel Xeon).", "Together these used 15 vCPU-minutes."]}}